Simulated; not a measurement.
{"formula": "Li4InAsO6", "space_group": "C2", "property": "point defect", "of": {"defect": "F on O's site", "site": ["O", "4c", 0.218, 0.0094, 0.729]}, "method": {"name": "HSE06 supercell at one k-point, with the atoms held where r²SCAN left them after a search in PBEsol, and corrected for its size", "program": "VASP 6.6.1, with our DFT code for the band gap and the permittivities, and pydefect 0.10.1 for the correction"}, "notes": ["Only the nearest neighbours are listed, so longer bonds may be left out.", "The remaining notes are on the crystal's structure and ground state.", "The gap in r²SCAN is typically 20 to 30% too narrow, by our tests."], "caution": "Some of these results are doubtful; see the notes after them.", "structure": {"cell": {"a": 5.172, "b": 9.079, "c": 5.083, "beta": 109.05}, "sites": [["Li", "2a", 0, 0, 0], ["Li", "2a", 0, 0.2927, 0], ["Li", "2a", 0, 0.6666, 0], ["Li", "2b", 0, 0.819, 0.5], ["In", "2b", 0, 0.4836, 0.5], ["As", "2b", 0, 0.152, 0.5], ["O", "4c", 0.218, 0.0094, 0.729], ["O", "4c", 0.2222, 0.1524, 0.2791], ["O", "4c", 0.2166, 0.2977, 0.7289]], "relaxed_in": "r²SCAN", "starting_structure": "a calculated one from the Open Quantum Materials Database"}, "values": {"host_band_gap_eV": 4.89, "stable_charges": [1, -1], "transition_levels": [{"charges": "+1/-1", "above_valence_band_eV": 3.65, "below_conduction_band_eV": 1.24}]}, "ground_state": {"method": "r²SCAN", "program": "our DFT code", "energy_above_hull_meV_per_atom": 89, "magnetic_order": "none"}, "notes_on_the_results": {"notes": ["Charges from +1 to −1 were calculated, in a supercell of 96 atoms whose images lie 10.2 Å apart. There, at one mean-value k-point, away from Γ, VASP relaxed 13 defect structures with PBEsol, and then, with r²SCAN, the best at each charge that the defect held. A relaxation stops, often at its first step in the second functional, once it is predicted to gain under 4 meV more in the first or 8 meV in the second, and that gain is counted. One that runs out of steps may have up to 50 meV left. The size correction (after Kumagai and Oba) uses a static permittivity of 12.1 to 18.3 by axis. Of three sites it is on the one that is lowest at a charge of +1, by 0.01 and 0.10 eV in PBEsol. Its other charges were started only there, and on another site its levels may differ.", "VASP then ran HSE06 on three of the defect's structures and on the perfect cell, with the atoms held. Those are the states that were stable in r²SCAN or might become so, and the hybrid hasn't tested any other charge. The valence-band top is the perfect cell's highest level, moved by r²SCAN's step from its k-point to the true top, and the gap of 4.9 eV is HSE06's by our DFT code.", "As the Fermi level rises through the gap, the defect's charge goes from +1 to −1. (+1/−1) lies 3.65 eV above the valence-band top and 1.24 eV below the conduction-band bottom. It takes more than one electron at once (negative U), and there the charge 0 lies 0.27 eV higher.", "Counting from the valence-band top, the study from r²SCAN's energies, in the same gap, has (+1/−1) at 3.58 eV.", "At a charge of +1, it has 4 Li at 2.07 to 2.28 Å, 1 In at 2.24 Å and 1 As at 2.43 Å, where O had 1 As at 1.86 Å, 3 Li at 2.05 to 2.18 Å and 1 In at 2.16 Å, and lies 0.3 Å off the site. At a charge of −1, it has 3 Li at 1.89 to 2.10 Å and 1 In at 2.27 Å, where O had 1 As at 1.86 Å, 3 Li at 2.05 to 2.18 Å and 1 In at 2.16 Å (of which 1 Li is now 2.61 Å away and 1 As is now 2.66 Å away), and lies 0.8 Å off the site.", "HSE06 often makes so wide a gap too narrow, by a few tenths of an eV or, in the widest, by over 2 eV, so levels may lie further from one edge or both than is given, and one just inside the true gap may be missed."], "on_the_method": {"known_error": "Twenty donors' levels were 0.13 eV from measured ones on average, but the eight deeper than 0.1 eV were 0.3 off and the worst 1.2."}}, "run_times": {"this_property": ["Our DFT code, r²SCAN single point (12 atoms, 100 k-points): 17 s on 4 vCPUs (Intel Xeon).", "Our DFT code, HSE06 single point with band energies (12 atoms, 48 k-points, bands at 1 k-point): 2.2 min on 16 vCPUs (Intel Xeon).", "Our DFT code, r²SCAN single point with band energies (12 atoms, 192 k-points, bands at 4 k-points): 28 s on 4 vCPUs (Intel Xeon).", "Our DFT code, r²SCAN DFPT Γ-point phonons, permittivity and Born charges with their ground state (12 atoms, 100 k-points, further k-points of its own for the field's response): 37 s on 16 vCPUs (Intel Xeon).", "pydefect, finite-size charge corrections, 14 runs: 1 to 2 s each on 4 vCPUs (AMD EPYC), summing to 27 s.", "Its runs, timed or not, include those on the perfect crystal, and the semilocal search for the defect's structures."]}}